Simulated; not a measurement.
{"formula": "MnNi14Ga", "space_group": "Amm2", "property": "plasma frequency and Fermi velocity", "method": {"name": "r²SCAN", "program": "The DFT code and BoltzTraP2 26.3.1", "known_error": "In our tests on 28 metals, its plasma frequencies missed the measured ones by 13% in the median and were mostly too high, most of all in the magnets Fe and FeSn, at 1.7 and 2.6 times the measured."}, "notes": ["BoltzTraP2 interpolated the bands from 3726 irreducible k-points. The sums over the Fermi surface are at 300 K, without spin–orbit coupling. The plasma frequency is Drude's, unscreened. All electrons are taken to have one mean free path λ, which isn't calculated. Correlations that make electrons heavier are left out.", "These are the figures of the magnetic order that is given, and can change much with that order.", "The remaining notes are on the crystal's structure and ground state.", "r²SCAN can give a metal moments that are too large, or that the real one lacks, and can choose the wrong order."], "values": {"plasma_frequency_eV": 4.73, "rms_fermi_velocity_1e5_m_per_s": 3.08, "resistivity_times_mean_free_path_1e-16_ohm_m2": 9.08, "lowest_plasma_frequency_eV": 4.38, "highest_plasma_frequency_eV": 5.11, "resistivity_times_mean_free_path_along_best_axis_1e-16_ohm_m2": 6.97, "resistivity_times_mean_free_path_along_worst_axis_1e-16_ohm_m2": 12.3, "spin_polarisation_of_current_percent": 56}, "structure": {"cell": {"a": 8.123, "b": 4.999, "c": 8.562}, "sites": [["Mn", "2a", 0, 0, 0], ["Ni", "2b", 0.5, 0, 0.1658], ["Ni", "2b", 0.5, 0, 0.665], ["Ni", "4c", 0.2508, 0, 0.3329], ["Ni", "4c", 0.2531, 0, 0.833], ["Ni", "4d", 0, 0.2499, 0.7501], ["Ni", "4e", 0.5, 0.2492, 0.414], ["Ni", "8f", 0.2536, 0.2492, 0.0836], ["Ga", "2a", 0, 0, 0.5024]], "relaxed_in": "r²SCAN", "starting_structure": "a calculated one from the Alexandria database"}, "ground_state": {"method": "r²SCAN", "program": "dft", "energy_above_hull_meV_per_atom": 55, "magnetic_order": "ferromagnetic"}, "notes_on_the_results": {"notes": ["The plasma frequency is 5.11 eV along b, 4.66 along c and 4.38 along a, with a root mean square of 4.73.", "The resistivity times λ is 6.97 × 10⁻¹⁶ Ω m² along b, 9.47 along c and 12.3 along a, with a harmonic mean of 9.08.", "The mean plasma frequency is 4.18 eV for the majority spin and 2.22 eV for the minority spin, which add in squares. In these sums the two spins have 0.18 and 0.80 states per eV and atom, with root-mean-square velocities of 6.37 and 1.59 × 10⁵ m/s. With one relaxation time, the current's spin polarisation is 56%, in favour of the majority spin."]}, "run_times": {"this_property": ["r²SCAN single point with band energies, 33 runs (16 atoms, 1,200 k-points, spin-polarised): from 2.2 min to 7.5 min (both of those: bands at 266 k-points) on 16 vCPUs, summing to 2.5 h.", "BoltzTraP2, band interpolation and Boltzmann transport, 4 runs (16 atoms, 26 bands): from 21 s (93 irreducible k-points) to 32 s (1,379 irreducible k-points) on 4 vCPUs (AMD EPYC), summing to 1.7 min.", "BoltzTraP2, band interpolation and Boltzmann transport (16 atoms, 26 bands, 3,726 irreducible k-points): 63 s on 32 vCPUs (AMD EPYC).", "Together these used 40 vCPU-hours."]}}